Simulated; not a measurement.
{"formula": "TiO2", "space_group": "Pbca", "property": "point defect", "of": {"defect": "Cl on O's site", "site": ["O", "8c", 0.1829, 0.5103, 0.3511]}, "method": {"name": "HSE06 supercell at one k-point, with the atoms held where r²SCAN left them after a search in PBEsol, and corrected for its size", "program": "VASP 6.6.1, with our DFT code for the band gap and the permittivities, and pydefect 0.10.1 for the correction", "known_error": "Twenty donors' levels were 0.13 eV from measured ones on average, but the eight deeper than 0.1 eV were 0.3 off and the worst 1.2."}, "notes": ["Charges from +1 to −1 were calculated, in a supercell of 96 atoms whose images lie 10.7 Å apart. There, at one mean-value k-point, away from Γ, VASP relaxed nine defect structures with PBEsol, and then, with r²SCAN, the best at each charge that the defect held. A relaxation stops, often at its first step in the second functional, once it is predicted to gain under 4 meV more in the first or 8 meV in the second, and that gain is counted. One that runs out of steps may have up to 50 meV left. The size correction (after Kumagai and Oba) uses a static permittivity of 51 to 78 by axis. Of two sites it is on the one that is lowest at a charge of +1, by 0.08 eV in PBEsol. Its other charges were started only there, and on another site its levels may differ.", "Only the nearest neighbours are listed, so longer bonds may be left out.", "In such a compound of Ti, HSE06's gap may be too wide as well as too narrow, and the levels' depths err with it.", "The remaining notes are on the crystal's structure and ground state.", "The gap in r²SCAN is typically 20 to 30% too narrow, by our tests."], "caution": "Some of these results are doubtful; see the notes after them.", "structure": {"cell": {"a": 5.135, "b": 9.189, "c": 5.454}, "sites": [["Ti", "8c", 0.1382, 0.129, 0.0944], ["O", "8c", 0.0353, 0.7302, 0.11], ["O", "8c", 0.1829, 0.5103, 0.3511]], "relaxed_in": "r²SCAN", "starting_structure": "a measured one from the Crystallography Open Database"}, "values": {"host_band_gap_eV": 3.87, "stable_charges": [1, 0], "further_charges_may_be_stable": true, "transition_levels": [{"charges": "+1/0", "above_valence_band_eV": 3.72, "below_conduction_band_eV": 0.15}]}, "ground_state": {"method": "r²SCAN", "program": "our DFT code", "energy_above_hull_meV_per_atom": 0, "magnetic_order": "none"}, "notes_on_the_results": {"notes": ["VASP then ran HSE06 on two of the defect's structures and on the perfect cell, with the atoms held. Those are the states that were stable in r²SCAN or might become so, and the hybrid hasn't tested any other charge. The valence-band top is the perfect cell's highest level, moved by r²SCAN's step from its k-point to the true top, and the gap of 3.9 eV is HSE06's by our DFT code.", "As the Fermi level rises through the gap, the defect's charge goes from +1 to 0. (+1/0) lies 3.72 eV above the valence-band top and 0.15 eV below the conduction-band bottom. No negative state was found to be stable in the gap (but no starting structure put a second electron into the first one's distortion).", "Counting from the valence-band top, the study from r²SCAN's energies, in the same gap, has (+1/0) at 3.77 eV. That study's energy at a charge of 0 isn't plain r²SCAN's, whose self-interaction tends to spread a carrier. The trapped electron's energy is taken from its orbital, as calculated in the same structure without that carrier. Not all of that study's levels are settled.", "At a charge of +1, it has 3 Ti at 2.28 to 2.41 Å and 5 O at 2.69 to 2.75 Å, where O had 3 Ti at 1.86 to 2.00 Å and 5 O at 2.49 to 2.82 Å, and lies 0.4 Å off the site. At a charge of 0, with one unpaired electron and 46% of the atoms' spin on one Ti, it has 3 Ti at 2.31 to 2.40 Å and 5 O at 2.69 to 2.77 Å, where O had 3 Ti at 1.86 to 2.00 Å and 5 O at 2.49 to 2.82 Å, and lies 0.4 Å off the site.", "At a charge of −1 the extra electrons spread widely from each of the search's usual starting structures that settled in PBEsol, whose conduction band lies too low. So four distorted starting structures were relaxed again at a k-point where that band lies 0.29 eV higher. None gave a settled structure with those electrons localised in the gap. A DX centre isn't ruled out.", "Another form of this crystal is 5 meV per atom lower, so this one may be unstable to a distortion that this supercell can't hold."]}, "run_times": {"this_property": ["Our DFT code, r²SCAN single point (24 atoms, 36 k-points): 10 s on 4 vCPUs (AMD EPYC).", "Our DFT code, HSE06 single point with band energies (24 atoms, 54 k-points, bands at 1 k-point): 77 s on 16 vCPUs (AMD EPYC).", "Our DFT code, r²SCAN single point with band energies (24 atoms, 72 k-points, bands at 4 k-points): 15 s on 4 vCPUs (AMD EPYC).", "Our DFT code, r²SCAN DFPT Γ-point phonons, permittivity and Born charges with their ground state (24 atoms, 72 k-points, further k-points of its own for the field's response): 79 s on 16 vCPUs (AMD EPYC).", "pydefect, finite-size charge corrections, 16 runs: 2 to 4 s each on 4 vCPUs, summing to 41 s.", "Its runs, timed or not, include those on the perfect crystal, and the semilocal search for the defect's structures."]}}